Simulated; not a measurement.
{"formula": "CuIn2PS2", "space_group": "I-4m2", "property": "point defect", "of": {"defect": "S vacancy"}, "method": {"name": "r²SCAN supercell at one k-point, searched from several starting structures in PBEsol, corrected for its size, and set against HSE06's band edges", "program": "VASP 6.6.1, with our DFT code for the band edges and the permittivity, and pydefect 0.10.1 for the correction", "known_error": "Seven anion vacancies' levels were 0.6 eV from measured ones on average; formation energies were 0.5 eV off for Schottky and Frenkel pairs, nearly all in halides, and a like calculation of neutral oxygen vacancies was 0.8 eV off."}, "notes": ["The remaining notes are on the crystal's structure and ground state.", "r²SCAN puts Cu's and Ag's filled d levels too high, so such a compound's gap is typically 0.6 to 1.1 eV too narrow, and can close."], "caution": "Some of these results are doubtful; see the notes after them.", "values": {"host_band_gap_eV": 0.98, "stable_charges": [0, -1], "further_charges_may_be_stable": true, "transition_levels": [{"charges": "0/-1", "above_valence_band_eV": null, "below_conduction_band_eV": null}], "formation_energy_with_fermi_level_at_valence_band_top_eV": {"0": null, "-1": 2.4, "-2": 3.77}, "formation_energy_with_fermi_level_in_mid_gap_eV": 1.91, "growth_for_these_energies": {"favours_the_defect": "most", "chemical_potentials_from_elements_at_0_K_eV": {"S": -1.16}, "in_equilibrium_with": ["the phases into which the crystal would decompose, in its place", "elemental Cu", "solid CuInS₂ from the Materials Project", "solid InS from the Materials Project"]}, "opposite_growth": {"chemical_potentials_from_elements_at_0_K_eV": {"S": -0.9}, "in_equilibrium_with": ["the phases into which the crystal would decompose, in its place", "solid InP from the Materials Project", "solid CuInS₂ from the Materials Project", "solid CuP₂ from the Materials Project", "solid CuIn₅S₈ from the Materials Project"], "adds_to_formation_energy_eV": 0.25}, "unpaired_electrons": {"-1": 1}}, "structure": {"cell": {"a": 4.039, "c": 16.707}, "sites": [["Cu", "2a", 0, 0, 0], ["In", "4e", 0, 0, 0.3409], ["P", "2c", 0, 0.5, 0.25], ["S", "4f", 0, 0.5, 0.5699]], "relaxed_in": "r²SCAN", "starting_structure": "a calculated one, made by putting other elements into a structure from the Materials Project or the Crystallography Open Database and relaxing it with the learned potential PET-OMat"}, "ground_state": {"method": "r²SCAN", "program": "our DFT code", "energy_above_hull_meV_per_atom": 16, "magnetic_order": "none"}, "notes_on_the_results": {"notes": ["Charges from +2 to −2 were calculated, in a supercell of 54 atoms whose images lie 12.0 Å apart. There, at one mean-value k-point, away from Γ, VASP relaxed twelve defect structures with PBEsol, and then, with r²SCAN, the best at each charge that the defect held. A relaxation stops, often at its first step in the second functional, once it is predicted to gain under 4 meV more in the first or 8 meV in the second, and that gain is counted. One that runs out of steps may have up to 50 meV left. The size correction (after Kumagai and Oba) uses a static permittivity of 11.1 to 11.8 by axis, from our DFT code's perturbation theory with r²SCAN. That functional gives this crystal a direct gap of only 0.22 eV, so the permittivity is a rough one, from a coarse k-mesh that avoids the points of high symmetry.", "Aligned by the mean electrostatic potential, HSE06's valence-band top lies 0.64 eV below r²SCAN's, and its conduction-band bottom 0.10 eV above r²SCAN's, whose gap is 0.24 eV with the supercell's settings. Unless it is said below, a deep level stays put while those edges move, so its depth changes by that edge's shift.", "The level (0/−1) isn't given: a further hole may well be held like the one before it, but this method can't show how deeply. It isn't known whether the defect can turn positive.", "At a charge of −1, with one unpaired electron and 47% of the atoms' spin on two In, its 2 nearest Cu (at first 2.33 Å away) move about 0.55 Å outwards, and its 2 nearest In (at first 2.51 Å away) move about 0.6 Å inwards.", "These energies put the crystal 16 meV per atom above its competing phases of other formulas, which is within the functional's error, so it is taken as level with them, which narrows the chemical potentials' range or fixes them.", "These further numbers aren't settled. By r²SCAN's own states, at 0, −1 and −2, (0/−1) lies 0.26 eV inside the valence band. A carrier in a wide orbital is counted from its band edge there, and moves with it from r²SCAN to HSE06. The energy of so spread a hole depends on the cell. At its one k-point, the perfect crystal's highest filled level lies 0.12 eV below the valence-band top.", "These numbers aren't settled, and are only for information. With the Fermi level at the valence-band top, the formation energy came out at 2.35 eV or less at a charge of 0. A bound isn't a run's energy, but that of the next charge with a weakly bound carrier added."]}, "run_times": {"this_property": ["Our DFT code, r²SCAN single point (6 atoms, 64 k-points): 7 s on 4 vCPUs (AMD EPYC).", "Our DFT code, HSE06 single point with band energies, 2 runs (6 atoms, 147 k-points): 39 s (bands at 1 k-point) and 53 s (bands at 3 k-points) on 16 vCPUs (AMD EPYC).", "Our DFT code, HSE06 single point (6 atoms, 147 k-points): 48 s on 16 vCPUs (Intel Xeon).", "Our DFT code, r²SCAN single point with band energies (6 atoms, 147 k-points, bands at 4 k-points): 7 s on 4 vCPUs (AMD EPYC).", "Our DFT code, r²SCAN DFPT permittivity and Born charges with their ground state (6 atoms, 64 k-points): 2.6 min on 4 vCPUs (AMD EPYC).", "Our DFT code, r²SCAN DFPT Γ-point phonons with their ground state (6 atoms, 64 k-points): 11 min on 4 vCPUs (AMD EPYC).", "pydefect, finite-size charge corrections, 11 runs: 2 to 3 s each on 4 vCPUs (AMD EPYC), summing to 29 s.", "Its runs, timed or not, include those on the perfect crystal, and any on an element, but not those behind its hull of competing phases."]}}